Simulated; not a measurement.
{"formula": "MnSb3(PO4)6", "space_group": "P1", "property": "surface energy and band edges", "of": {"face": "(0 1 1)", "terminations": ["2 O, with Sb at 0.14 Å beneath it as cut", "O, with O at 0.10 Å and PO at 0.32 Å beneath it as cut"]}, "method": {"name": "r²SCAN+U (U = 1.7 eV on Mn) on a slab", "program": "dft"}, "notes": ["The cut breaks 4.6 Sb–O (1.95 to 1.96 Å), 3.1 Mn–O (1.93 to 2.11 Å) and 1.5 P–O (1.54 Å) bonds per nm², for the two new faces together.", "The slab's two sides differ, so its energy and stress are their means, and any pair of numbers is in the order of the terminations.", "In the slab's middle, the orbitals that have a U started from the crystal's own filling. Near its faces they went on from a thinner slab's, which had started from that too. The free atoms were slightly shaken. The outer ions' other fillings weren't searched, and one may lie lower.", "The slab is bare and stoichiometric. A learned potential (PET-OMat) chose its cut and starting positions, from which r²SCAN+U relaxed it, with its middle held.", "The values leave out spin–orbit coupling.", "The remaining notes are on the crystal's structure and ground state.", "In our tests on oxides, the gap in r²SCAN with a U missed measured ones by 0.5 eV on average, and was about as often too wide as too narrow.", "r²SCAN+U can choose the wrong magnetic order, or give one to a crystal that really has none.", "With a U, an order of the d orbitals can distort a crystal far more than it really does."], "caution": "Some of these results are doubtful; see the notes after them.", "structure": {"cell": {"a": 8.253, "b": 8.299, "c": 8.8, "alpha": 62.09, "beta": 89.97, "gamma": 60.62}, "sites": [["Mn", "1a", 0, 0, 0], ["Sb", "1a", 0.2098, 0.5802, 0.6294], ["Sb", "1a", 0.4932, 0.0098, 0.4859], ["Sb", "1a", 0.7017, 0.5938, 0.1119], ["P", "1a", 0.0991, 0.0843, 0.2974], ["P", "1a", 0.3153, 0.0802, 0.8133], ["P", "1a", 0.386, 0.5055, 0.3069], ["P", "1a", 0.5989, 0.514, 0.8068], ["P", "1a", 0.8166, 0.8005, 0.3028], ["P", "1a", 0.8922, 0.7933, 0.813], ["O", "1a", 0.0935, 0.672, 0.7904], ["O", "1a", 0.1304, 0.0386, 0.1496], ["O", "1a", 0.1377, 0.885, 0.4779], ["O", "1a", 0.1758, 0.0106, 0.8551], ["O", "1a", 0.195, 0.6576, 0.1671], ["O", "1a", 0.2357, 0.3023, 0.7931], ["O", "1a", 0.2398, 0.147, 0.3253], ["O", "1a", 0.3453, 0.111, 0.6306], ["O", "1a", 0.3734, 0.479, 0.4925], ["O", "1a", 0.4565, 0.448, 0.7944], ["O", "1a", 0.4884, 0.2739, 0.3373], ["O", "1a", 0.5164, 0.917, 0.9602], ["O", "1a", 0.5233, 0.7293, 0.6225], ["O", "1a", 0.5355, 0.5711, 0.2669], ["O", "1a", 0.559, 0.5715, 0.954], ["O", "1a", 0.6146, 0.9125, 0.329], ["O", "1a", 0.7393, 0.904, 0.637], ["O", "1a", 0.8039, 0.3441, 0.8451], ["O", "1a", 0.835, 0.6287, 0.2656], ["O", "1a", 0.836, 0.9745, 0.1563], ["O", "1a", 0.8671, 0.9613, 0.8509], ["O", "1a", 0.8787, 0.6087, 0.9656], ["O", "1a", 0.8901, 0.2734, 0.2588], ["O", "1a", 0.9721, 0.6595, 0.4864]], "relaxed_in": "r²SCAN+U (U = 1.7 eV on Mn)", "starting_structure": "a calculated one from the Alexandria database", "slab": {"atoms": 102, "thickness_A": 20.6, "surface_cell": {"a": 8.25, "b": 8.83, "gamma": 62.6}}}, "values": {"mean_surface_energy_J_per_m2": null, "ionisation_energy_eV": null, "electron_affinity_eV": null}, "ground_state": {"method": "r²SCAN+U", "program": "dft", "energy_above_hull_meV_per_atom": 0, "magnetic_order": "ferromagnetic", "kind_of_order_is_decided_in_this_method": false}, "notes_on_the_results": {"notes": ["The slab, or the cell that it's set against, may not have kept the crystal's state of spins and orbitals, since the slab has under a quarter of that cell's gap. So its figures are unreliable, and none is given as a value.", "The remaining notes are on the crystal's structure and ground state.", "The crystal's relaxation began in space group R3 with 34 atoms in the primitive cell, and didn't keep that symmetry.", "The magnetic order is undecided, since the lowest states are too close to rank with confidence. The spins lie 8.3 Å or more apart and hardly couple, so they would be paramagnetic at all but the lowest temperatures."], "on_the_method": {"known_error": "None applies, since it gives no value."}}, "run_times": {"this_property": ["The learned potential PET-OMat, first guess at the structure, which DFT may not use (34 atoms): 28 s on 4 vCPUs (AMD EPYC).", "The learned potential PET-OMat, screening and relaxations of candidate slabs, 5 runs: from 2.4 min (at most 96 atoms, 1 face) to 13 min (at most 200 atoms, 6 faces) on 16 vCPUs, summing to 25 min.", "r²SCAN+U single point, 32 runs (spin-polarised): from 27 s (34 atoms, 36 k-points) to 24 min (102 atoms, 49 k-points, cell with vacuum) on 16 vCPUs (AMD EPYC), summing to 4.1 h.", "r²SCAN+U relaxation in a fixed cell, 15 runs (spin-polarised): from 54 s (34 atoms, 36 k-points, 7 steps) to 19 min (102 atoms, 25 k-points, cell with vacuum, 9 steps) on 16 vCPUs (AMD EPYC), summing to 84 min.", "r²SCAN+U single point with band energies, 4 runs (spin-polarised): from 29 s (34 atoms, 3×3×3 k-mesh, bands at 1 k-point) to 21 min (102 atoms, 49 k-points, bands at 20 k-points, cell with vacuum) on 16 vCPUs (AMD EPYC), summing to 44 min.", "HSE06 single point with band energies (34 atoms, 3×3×3 k-mesh, bands at 3 k-points, spin-polarised): 1.7 min on 32 vCPUs (AMD EPYC).", "HSE06 single point (68 atoms, 4 k-points, spin-polarised, cell with vacuum): 55 min on 16 vCPUs (AMD EPYC).", "HSE06 single point, unfinished (68 atoms, 9 k-points, spin-polarised, cell with vacuum): 20 h on 16 vCPUs (AMD EPYC).", "Together these used 442 vCPU-hours.", "These runs were for 7 cuts of its faces together."]}}